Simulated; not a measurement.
{"formula": "YbFe2O4", "space_group": "R-3m", "property": "relaxed structure and ground state", "method": {"name": "vdW-DF2", "program": "VASP 6.6.1", "in_general": "The crystal is relaxed with density functional theory in VASP, a plane-wave PAW code, using vdW-DF2, a nonlocal van der Waals functional, with spin. DFT starts from a learned potential's guess (PET-MAD or PET-OMat) where that lies near the starting structure, and from the starting structure too where the guess goes far. A few collinear magnetic orders are tried wherever a moment survives, and the relaxation keeps the starting symmetry unless such an order lowers it. All this is at 0 K, for perfectly ordered crystals, without zero-point energy, spin–orbit coupling or a Hubbard U. VASP gives the energies, forces and stresses, and our own optimiser moves the atoms and the cell, with the stress corrected for the finite cutoff.", "caveats": ["This functional's exchange is a GGA's, which makes a magnetic insulator's gap far too narrow, or closes it. In our test rev-vdW-DF2 gave NiCl₂ 1.0 eV, where HSE06 gave 4.2.", "The ground state's runs didn't search the filling of the open d or f shell, so a state of lower energy, perhaps with a gap, may have been missed."]}, "notes": ["Yb's 4f electrons are in the valence. Functionals often place such levels poorly, and we haven't tested vdW-DF2 on them.", "This functional's exchange is a GGA's, which makes a magnetic insulator's gap far too narrow, or closes it. In our test rev-vdW-DF2 gave NiCl₂ 1.0 eV, where HSE06 gave 4.2."], "structure": {"cell": {"a": 3.539, "c": 25.867}, "sites": [["Yb", "3a", 0, 0, 0], ["Fe", "6c", 0, 0, 0.2154], ["O", "6c", 0, 0, 0.1288], ["O", "6c", 0, 0, 0.2902]], "relaxed_in": "vdW-DF2", "starting_structure": "a measured one from the Crystallography Open Database", "before_relaxation": {"space_group": "R-3m", "cell": {"a": 3.455, "c": 25.054}, "sites": [["Yb", "3a", 0, 0, 0], ["Fe", "6c", 0, 0, 0.215], ["O", "6c", 0, 0, 0.1292], ["O", "6c", 0, 0, 0.2925]]}}, "values": {"volume_Å3_per_atom": 13.36, "density_g_per_cm3": 6.19, "formation_energy_eV_per_atom": -2.164, "band_gap_eV": 0.0, "magnetic_order": "antiferromagnetic", "net_spin_moment_μB_per_formula_unit": 0.0, "largest_atomic_spin_moment_μB": 3.37}, "measured": ["Measured at an unlisted temperature: a = 3.455 Å and c = 25.054 Å (Kato et al., Zeitschrift für Kristallographie, 1975; COD 9008251). The relaxed volume is 8.3% larger. In the measured cell, the relaxed fractional coordinates put every atom within 0.06 Å of its measured place."], "notes_on_the_results": {"notes": ["Relaxed YbFe₂O₄: space group R-3m, 7 atoms in the primitive cell, 13.36 Å³ per atom, 6.19 g/cm³", "Neighbours: Yb has 6 O at 2.33 Å [YbO₆ octahedron, angles 81 to 99°]. Fe has 5 O (1 at 1.93, 3 at 2.06 and 1 at 2.24 Å) [FeO₅ trigonal bipyramid]. O1 has 4 Fe (3 at 2.06 and 1 at 2.24 Å). O2 has 1 Fe at 1.93 Å and 3 Yb at 2.33 Å. The shortest Fe–Fe distance is 3.25 Å, Yb–Yb 3.54 Å and Yb–Fe 3.67 Å.", "Formation energy: −2.164 eV per atom, from fcc Yb (space group Fm-3m), ferromagnetic bcc Fe (space group Im-3m) and O₂ molecules.", "Magnetism: antiferromagnetic, with no net moment. Fe spins are opposed in 2/3 of the Fe–Fe pairs at 3.25 Å and in 2/3 at 3.54 Å. Yb spins are opposed in 2/3 of the Yb–Yb pairs at 3.54 Å. The moments within atomic spheres, whose radii are about 0.4 of each atom's shortest bond and so grow with it, are Yb ±0.56, Fe ±3.37, O1 ±0.05, O2 ±0.17 μB.", "This is the lowest state found from 15 collinear starts (two more did not converge). On the structure relaxed from parallel spins, rougher runs with fewer k-points give the states these energies in meV per Yb or Fe atom, by the share of pairs that are opposed: this order (2/3 of Fe–Fe at 3.25 Å and 1/3 of Fe–Yb at 3.67 Å), −94; 2/3 of Fe–Fe at 3.25 Å and 2/3 of Fe–Yb at 3.67 Å, −94; 1/3 of Fe–Fe at 3.25 Å and 1/3 of Fe–Yb at 3.67 Å, −93; all of Fe–Fe at 3.25 Å and half of Fe–Yb at 3.67 Å, −27; Fe opposed to Yb (none of Fe–Fe at 3.25 Å and all of Fe–Yb at 3.67 Å), −8.4; parallel, 0. With the full k-points, this state lies 94 meV per Yb or Fe atom below parallel spins. Relaxing this state failed or led to another, so its structure is not its own minimum. The list leaves out further states, from −89 up.", "Band gap (vdW-DF2): none, so it is a metal. The density of states at the Fermi level, averaged over about 0.1 eV, is 1.20 per eV per atom."]}, "run_times": {"this_calculation": ["VASP, vdW-DF2 single point, 21 runs: from 3.7 min (7 atoms, 100 k-points, spin-polarised, light settings) to 88 min (14 atoms, 270 k-points, spin-polarised) on 16 vCPUs, summing to 12 h.", "The learned potential PET-OMat, finite-difference Hessian to precondition DFT's relaxation, 3 runs: from 9 s (14 atoms) to 13 s (7 atoms) on 4 vCPUs, summing to 34 s.", "VASP, vdW-DF2 relaxation, 2 runs (7 atoms, spin-polarised): 81 min (338 k-points, 7 steps) and 2.2 h (578 k-points, 24 steps) on 16 vCPUs (AMD EPYC).", "VASP, vdW-DF2 single point, with its SCF unconverged, 6 runs (14 atoms, spin-polarised): from 67 min (100 k-points, light settings) to 4.0 h (270 k-points) on 16 vCPUs, summing to 11 h.", "VASP, check of an input that wasn't run, unfinished, 5 runs: 2 to 3 s each on 16 vCPUs, summing to 11 s.", "VASP, vdW-DF2 relaxation, with its SCF unconverged, 2 runs (14 atoms, 120 k-points, spin-polarised): 2.1 to 2.4 h each on 16 vCPUs (AMD EPYC).", "VASP, vdW-DF2 single point with band energies (14 atoms, 270 k-points, bands at 198 k-points, spin-polarised): 4.2 h on 16 vCPUs (AMD EPYC).", "Together these used 557 vCPU-hours."]}}